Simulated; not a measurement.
{"formula": "KCu4(AsO4)3", "space_group": "C2/c", "property": "Bader charges", "method": {"name": "r²SCAN+U (U = 3 eV on Cu), with Bader's analysis of the density", "program": "our DFT code", "known_error": "In our tests on over 100 crystals, our DFT code's and VASP's mean charges of an element differed by 0.01 e in the median, and by about 0.3 e at most, in perchlorates, where our DFT code's match a calculation with all the electrons."}, "notes": ["Sites are numbered by element in the order of the structure's list, and are given only where an element's atoms differ by 0.05 e or more.", "A Bader charge is not an oxidation state: in a salt it's usually smaller, and in an alloy it also counts how the atoms share the space.", "Our own script averages the atoms' charges, and gives any maximum of the density on a bond between two like atoms of a non-metal or metalloid to those atoms.", "The remaining notes are on the crystal's structure and ground state.", "In our tests on ten oxides and oxychlorides of divalent Cu, the gap in r²SCAN with a U missed measured ones by 0.4 eV on average, and was from 1.0 too narrow to 0.4 too wide.", "r²SCAN+U can choose the wrong magnetic order, or give one to a crystal that really has none."], "structure": {"cell": {"a": 12.285, "b": 12.452, "c": 7.371, "beta": 118.44}, "sites": [["K", "4e", 0, 0.0122, 0.25], ["Cu", "4e", 0, 0.4963, 0.25], ["Cu", "4e", 0, 0.7374, 0.25], ["Cu", "8f", 0.2241, 0.157, 0.6437], ["As", "4e", 0, 0.2771, 0.25], ["As", "8f", 0.2328, 0.119, 0.1239], ["O", "8f", 0.0471, 0.2032, 0.4651], ["O", "8f", 0.1013, 0.3768, 0.2568], ["O", "8f", 0.115, 0.3863, 0.8241], ["O", "8f", 0.147, 0.1673, 0.8813], ["O", "8f", 0.1819, 0.0046, 0.6345], ["O", "8f", 0.2227, 0.1937, 0.3059]], "relaxed_in": "r²SCAN+U (U = 3 eV on Cu)", "starting_structure": "a calculated one from the Materials Project"}, "values": {"mean_charges_e": {"K": 0.85, "Cu": 1.3, "As": 2.82, "O": -1.21}, "charges_of_unlike_sites_e": {"Cu1": 1.22, "Cu2": 1.32, "Cu3": 1.32, "O1": -1.2, "O2": -1.17, "O3": -1.2, "O4": -1.23, "O5": -1.24, "O6": -1.21}, "mean_basin_volumes_Å3": {"K": 16.7, "Cu": 10.6, "As": 7.6, "O": 13.8}}, "ground_state": {"method": "r²SCAN+U", "program": "our DFT code", "energy_above_hull_meV_per_atom": 0, "magnetic_order": "antiferromagnetic"}, "run_times": {"this_property": ["Our DFT code, r²SCAN+U single point with Bader charges (80 atoms, 45 k-points, spin-polarised): 3.8 min on 16 vCPUs (AMD EPYC)."]}}